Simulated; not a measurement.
{"material": "amorphous Al₀.₆Sr₀.₄O₁.₃ on InAs", "family": "amorphous insulators on silicon, germanium and other cubic channels", "design": {"channel": "InAs", "host": "Al", "guest": "Sr", "share": 0.4, "nitrogen": 0}, "what": "one cell of amorphous Al₀.₆Sr₀.₄O₁.₃", "formula": "Al30Sr20O65", "method": "Quenched from the melt with the learned potential PET-MAD, which also gave the vibrations, and relaxed with its cell in r²SCAN (our DFT code). The gap with vibrations is from one snapshot, so its difference from the gap at rest is noisy. A gap is at Γ. It passes over one filled level for every 20 anions, and up to as many empty ones that are spread over fewer than ten atoms. Our DFT code is version 0.2.0, and VASP is version 6.6.1, in our patched build r10. PET-MAD gives forces in two ways, as the gradient of its energy and by a quicker direct prediction, which needn't agree with it. This cell was quenched with the gradient, and the glasses in the method's own check against measurements with the direct forces. The optical permittivity is from r²SCAN in VASP.", "check_against_measurements": {"summary": "This method failed its check, against internal photoemission from one group on 12 channels and photoemission from seven groups on silicon. Between channels, a change in the insulator's conduction edge over the channel's valence edge was 0.68 eV off (root mean square), where 0.5 was allowed and predicting no change gives 0.70. A change of insulator was 0.69 eV off for electrons, against 0.64, and 0.87 for holes, against 0.92. Without silica, both were about twice as far off as predicting no change. Against internal photoemission, the conduction edges of insulators other than silica lay 0.5 eV too low on silicon, on average, and 0.5 eV too high on germanium. Barriers for holes were 0.7 eV too high on average, and Al₂O₃'s and HfO₂'s on silicon 0.9 to 2.3 eV too high. Nine of the alloy channels weren't compared, SiGe among them. The channel's gap, which the barrier for electrons subtracts, is unchecked, as are the density, the permittivity and the bonds.", "properties": {}}, "caveats": ["By our own rule, a cell is partly crystallised if its cations' strongest Bragg peak is over half a perfect crystal's. Glassy ones have 0.15 to 0.4 of it, and some lie between.", "The hybrid's gaps of these glasses can miss those of real films by about 2 eV either way. Silica's is 9.9 eV against a measured 8.9 (Afanas'ev and Stesmans, 2000)."], "quench_ps": 13.8, "partly_crystallised": false, "density_g_cm3": 3.385, "optical_permittivity_zz": 2.683, "gap_ev": {"r2scan": 3.56, "hse06": 4.566, "dielectric_dependent_pbe0": 6.426, "dielectric_dependent_pbe0_with_vibrations": 6.131}, "cations": {"Al": {"anions_around": 4.033, "median_bond_angstrom": 1.769}, "Sr": {"anions_around": 6.0, "median_bond_angstrom": 2.579}}, "largest_force_left_ev_angstrom": 0.044, "structure_from_learned_potential": {"lattice_angstrom": [[12.122, 0.0, 0.0], [0.0, 12.122, 0.0], [0.0, 0.0, 12.122]], "sites_fractional": [["Sr", 0.5782, 0.4891, 0.684], ["Al", 0.5116, 0.0099, 0.0007], ["Al", 0.2617, 0.0268, 0.9484], ["Al", 0.8352, 0.0959, 0.2793], ["Al", 0.6946, 0.9564, 0.636], ["O", 0.4447, 0.3495, 0.3891], ["O", 0.7176, 0.1403, 0.3568], ["O", 0.0184, 0.4579, 0.5486], ["Al", 0.1366, 0.5012, 0.8652], ["Sr", 0.5786, 0.6585, 0.0288], ["O", 0.3923, 0.6098, 0.0759], ["O", 0.7975, 0.3214, 0.0673], ["Al", 0.4222, 0.4641, 0.4797], ["O", 0.189, 0.2975, 0.3771], ["O", 0.3972, 0.0022, 0.9137], ["O", 0.6187, 0.0928, 0.5948], ["O", 0.8997, 0.9897, 0.3608], ["O", 0.464, 0.8079, 0.3867], ["O", 0.3363, 0.8256, 0.7013], ["Al", 0.8775, 0.9129, 0.0872], ["O", 0.988, 0.4192, 0.1924], ["Al", 0.6337, 0.7775, 0.7421], ["Al", 0.7046, 0.4306, 0.1101], ["Al", 0.3414, 0.0654, 0.1881], ["Sr", 0.6172, 0.9235, 0.2233], ["Sr", 0.4879, 0.2931, 0.9547], ["Sr", 0.8755, 0.6158, 0.9062], ["O", 0.1974, 0.4593, 0.1721], ["O", 0.0224, 0.6761, 0.3437], ["Al", 0.6133, 0.2028, 0.6953], ["O", 0.4642, 0.0165, 0.1368], ["Sr", 0.4204, 0.9969, 0.7074], ["Al", 0.8023, 0.2818, 0.6766], ["O", 0.123, 0.0688, 0.4491], ["O", 0.819, 0.9964, 0.6924], ["O", 0.3927, 0.4201, 0.6192], ["O", 0.7594, 0.4158, 0.2521], ["Sr", 0.6146, 0.7116, 0.466], ["O", 0.5967, 0.8899, 0.0143], ["Sr", 0.1546, 0.7548, 0.7511], ["O", 0.4101, 0.4742, 0.8532], ["Al", 0.7208, 0.8477, 0.9603], ["O", 0.8291, 0.947, 0.9369], ["Al", 0.4046, 0.941, 0.3907], ["Al", 0.0374, 0.7472, 0.465], ["O", 0.4873, 0.218, 0.7564], ["O", 0.5581, 0.5181, 0.4884], ["O", 0.7299, 0.7987, 0.6352], ["O", 0.0843, 0.4127, 0.9692], ["Al", 0.0757, 0.4871, 0.097], ["Al", 0.8713, 0.3355, 0.1946], ["O", 0.6703, 0.3238, 0.6228], ["O", 0.9926, 0.0604, 0.8182], ["O", 0.8745, 0.2471, 0.5527], ["O", 0.7355, 0.2022, 0.7776], ["O", 0.9209, 0.2068, 0.2431], ["Al", 0.8218, 0.8764, 0.4124], ["Sr", 0.1422, 0.2616, 0.1868], ["O", 0.221, 0.6105, 0.9115], ["O", 0.7127, 0.9461, 0.4856], ["O", 0.7535, 0.783, 0.3299], ["O", 0.4458, 0.695, 0.879], ["O", 0.5623, 0.42, 0.0927], ["O", 0.8632, 0.6197, 0.6588], ["O", 0.0773, 0.6726, 0.5818], ["Sr", 0.1552, 0.7595, 0.0491], ["Sr", 0.9505, 0.0613, 0.5577], ["O", 0.5857, 0.1301, 0.9786], ["Al", 0.997, 0.5657, 0.6435], ["Al", 0.6343, 0.0657, 0.4487], ["Al", 0.3633, 0.5911, 0.9383], ["O", 0.9211, 0.3477, 0.7297], ["O", 0.5163, 0.0328, 0.3788], ["O", 0.1436, 0.8451, 0.4529], ["Sr", 0.6587, 0.3448, 0.4091], ["O", 0.2147, 0.1211, 0.838], ["O", 0.2075, 0.4078, 0.7748], ["Al", 0.8957, 0.9529, 0.8048], ["Sr", 0.0581, 0.2599, 0.8419], ["Al", 0.4101, 0.7138, 0.7425], ["Sr", 0.0975, 0.9515, 0.2822], ["O", 0.9406, 0.8193, 0.7648], ["O", 0.0112, 0.8823, 0.118], ["O", 0.3358, 0.2019, 0.2403], ["Sr", 0.7694, 0.1504, 0.9724], ["O", 0.8037, 0.02, 0.1559], ["O", 0.0397, 0.5682, 0.7837], ["O", 0.2353, 0.073, 0.0834], ["O", 0.3351, 0.9513, 0.5177], ["O", 0.7016, 0.7406, 0.8644], ["O", 0.1371, 0.9709, 0.657], ["O", 0.1729, 0.9172, 0.8965], ["Al", 0.3251, 0.4829, 0.7318], ["Al", 0.8698, 0.7631, 0.6477], ["Al", 0.3398, 0.2525, 0.3751], ["Sr", 0.3072, 0.2463, 0.6894], ["O", 0.7924, 0.7936, 0.0753], ["O", 0.9146, 0.8191, 0.5144], ["O", 0.5952, 0.9168, 0.7374], ["O", 0.3137, 0.6176, 0.6896], ["O", 0.3136, 0.1875, 0.5037], ["O", 0.5398, 0.69, 0.6763], ["O", 0.1004, 0.2383, 0.6042], ["Al", 0.1259, 0.0118, 0.7932], ["Al", 0.17, 0.1999, 0.4825], ["O", 0.3227, 0.5445, 0.4131], ["O", 0.75, 0.5566, 0.0557], ["Al", 0.1936, 0.962, 0.5238], ["Sr", 0.3892, 0.4789, 0.2144], ["Al", 0.9874, 0.3294, 0.5974], ["Sr", 0.1232, 0.4977, 0.3716], ["Sr", 0.8717, 0.6481, 0.2079], ["Sr", 0.3127, 0.7268, 0.5034], ["O", 0.3006, 0.9701, 0.2897], ["O", 0.0215, 0.6169, 0.0607]]}, "structure_after_r2scan": {"lattice_angstrom": [[12.175, 0.295, 0.104], [0.295, 12.411, -0.083], [0.104, -0.083, 11.702]], "sites_fractional": [["Sr", 0.5732, 0.4941, 0.693], ["Al", 0.5145, 0.0083, 0.9954], ["Al", 0.2578, 0.0325, 0.9463], ["Al", 0.8306, 0.0887, 0.2762], ["Al", 0.6938, 0.9584, 0.633], ["O", 0.4459, 0.3462, 0.393], ["O", 0.7113, 0.1395, 0.3536], ["O", 0.0196, 0.4612, 0.5498], ["Al", 0.1383, 0.5038, 0.8695], ["Sr", 0.5707, 0.6742, 0.039], ["O", 0.3906, 0.6117, 0.0905], ["O", 0.8003, 0.3192, 0.0574], ["Al", 0.4278, 0.4654, 0.4802], ["O", 0.1945, 0.3011, 0.3846], ["O", 0.3961, 0.0125, 0.9123], ["O", 0.6193, 0.0961, 0.5974], ["O", 0.8991, 0.9886, 0.3617], ["O", 0.4712, 0.8127, 0.3762], ["O", 0.3345, 0.827, 0.7044], ["Al", 0.8807, 0.898, 0.0863], ["O", 0.9902, 0.394, 0.1919], ["Al", 0.6359, 0.7811, 0.7359], ["Al", 0.7028, 0.4263, 0.1087], ["Al", 0.3428, 0.0699, 0.1882], ["Sr", 0.6178, 0.9215, 0.226], ["Sr", 0.4904, 0.2799, 0.9663], ["Sr", 0.871, 0.6112, 0.905], ["O", 0.1905, 0.4686, 0.1742], ["O", 0.0443, 0.6757, 0.3226], ["Al", 0.6136, 0.2046, 0.7007], ["O", 0.4662, 0.018, 0.1362], ["Sr", 0.4135, 0.9957, 0.7012], ["Al", 0.7959, 0.29, 0.6783], ["O", 0.1227, 0.0797, 0.4415], ["O", 0.8187, 0.9932, 0.6858], ["O", 0.3994, 0.4212, 0.6213], ["O", 0.7634, 0.4112, 0.252], ["Sr", 0.617, 0.7091, 0.4625], ["O", 0.5968, 0.8855, 0.0113], ["Sr", 0.1549, 0.7604, 0.7716], ["O", 0.4116, 0.477, 0.8598], ["Al", 0.7241, 0.8435, 0.9566], ["O", 0.8304, 0.9376, 0.9344], ["Al", 0.4044, 0.9421, 0.3876], ["Al", 0.0477, 0.75, 0.4498], ["O", 0.4879, 0.2204, 0.766], ["O", 0.5604, 0.5182, 0.486], ["O", 0.733, 0.8019, 0.6264], ["O", 0.0882, 0.4077, 0.9656], ["Al", 0.0657, 0.4727, 0.0996], ["Al", 0.8705, 0.3236, 0.1899], ["O", 0.6614, 0.3265, 0.629], ["O", 0.9834, 0.064, 0.819], ["O", 0.8703, 0.2621, 0.5466], ["O", 0.7396, 0.2025, 0.7769], ["O", 0.9144, 0.1923, 0.233], ["Al", 0.8237, 0.8765, 0.4083], ["Sr", 0.1486, 0.2611, 0.1898], ["O", 0.2183, 0.6065, 0.927], ["O", 0.7083, 0.948, 0.4773], ["O", 0.7576, 0.7824, 0.327], ["O", 0.441, 0.6927, 0.8865], ["O", 0.5634, 0.4035, 0.1025], ["O", 0.8737, 0.6286, 0.6545], ["O", 0.0915, 0.6706, 0.567], ["Sr", 0.1485, 0.7019, 0.126], ["Sr", 0.9466, 0.0743, 0.5543], ["O", 0.5937, 0.1181, 0.9745], ["Al", 0.0086, 0.5753, 0.6398], ["Al", 0.6286, 0.0685, 0.4471], ["Al", 0.3619, 0.592, 0.9479], ["O", 0.9075, 0.3589, 0.733], ["O", 0.5098, 0.0343, 0.3835], ["O", 0.142, 0.8522, 0.4351], ["Sr", 0.6615, 0.342, 0.4105], ["O", 0.2065, 0.1277, 0.8341], ["O", 0.2122, 0.4186, 0.7702], ["Al", 0.8988, 0.9527, 0.7998], ["Sr", 0.0449, 0.2626, 0.8422], ["Al", 0.4116, 0.7174, 0.7456], ["Sr", 0.0978, 0.9725, 0.2607], ["O", 0.9477, 0.8226, 0.7564], ["O", 0.0134, 0.865, 0.1211], ["O", 0.3424, 0.2046, 0.2401], ["Sr", 0.7759, 0.1412, 0.9733], ["O", 0.8026, 0.0069, 0.1549], ["O", 0.0448, 0.5759, 0.7856], ["O", 0.231, 0.0822, 0.0875], ["O", 0.3286, 0.9463, 0.5157], ["O", 0.7034, 0.7386, 0.859], ["O", 0.1256, 0.9784, 0.6475], ["O", 0.174, 0.9313, 0.8903], ["Al", 0.3286, 0.4888, 0.7345], ["Al", 0.8741, 0.7671, 0.6414], ["Al", 0.3445, 0.2521, 0.3818], ["Sr", 0.3111, 0.2553, 0.7002], ["O", 0.7967, 0.7847, 0.0711], ["O", 0.9198, 0.8129, 0.5029], ["O", 0.5933, 0.9181, 0.7344], ["O", 0.3228, 0.621, 0.6915], ["O", 0.3142, 0.1844, 0.5112], ["O", 0.5426, 0.6964, 0.6742], ["O", 0.0917, 0.2439, 0.6108], ["Al", 0.1209, 0.0213, 0.7885], ["Al", 0.1709, 0.2024, 0.4889], ["O", 0.3296, 0.5473, 0.4113], ["O", 0.735, 0.5535, 0.0568], ["Al", 0.1875, 0.9652, 0.5116], ["Sr", 0.3912, 0.4668, 0.2129], ["Al", 0.9796, 0.3395, 0.5974], ["Sr", 0.1362, 0.5005, 0.3839], ["Sr", 0.8599, 0.6386, 0.212], ["Sr", 0.3143, 0.7308, 0.5019], ["O", 0.3, 0.977, 0.2882], ["O", 0.0028, 0.5971, 0.0667]]}, "run_times": ["r²SCAN and HSE06 on the channel's crystal in our DFT code (8 atoms): 52 s on 16 vCPUs (AMD EPYC).", "melt and quench of the insulator on the channel with PET-MAD, 10 runs (268 atoms): 600 to 1,744 s each on 16 vCPUs (AMD EPYC, Intel Xeon).", "r²SCAN relaxation of the stack in our DFT code, 10 runs (268 atoms): 335 to 1,149 s each on 16 vCPUs (AMD EPYC, Intel Xeon).", "melt, quench and vibrations of the glass with PET-MAD, on its energy's gradient, 6 runs (115 atoms): 4,241 to 4,320 s each on 4 vCPUs (AMD EPYC).", "r²SCAN relaxation of the glass in our DFT code, 6 runs (115 atoms): 135 to 462 s each on 16 vCPUs (AMD EPYC, Intel Xeon).", "levels of the glass in our DFT code, once with HSE06 and twice with dielectric-dependent PBE0, 6 runs (115 atoms): 207 to 743 s each on 16 vCPUs (AMD EPYC, Intel Xeon)."]}